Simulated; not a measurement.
{"formula": "Mn3N2", "space_group": "I4/mmm", "property": "dilute substitutional solute", "of": {"solute": "Cu"}, "method": {"name": "r²SCAN supercell, relaxed in a fixed cell and corrected for its strain", "program": "dft", "known_error": "In pure non-magnetic metals, plain r²SCAN missed 22 measured heats of solution by 0.13 eV on average and up to 0.5, 32 changes of volume by 0.6 Å³ and up to 3.8, with transition metals' the worst, and 18 bindings with a vacancy by 0.07 eV and up to 0.2, and all three heats at saturation were 0.3 to 0.7 eV too high; no compound was checked; no magnet was checked in this functional."}, "notes": ["One atom of Cu took the place of one of Mn or N in an antiferromagnetic supercell of 100 atoms that repeats every 9.4 Å, and the atoms were relaxed in the fixed cell. Each of three unlike sites was calculated.", "An element's sites are numbered in the order in which the structure lists them.", "The remaining notes are on the crystal's structure and ground state.", "r²SCAN can give a metal moments that are too large, or that the real one lacks, and can choose the wrong order.", "r²SCAN's large moments on Mn made several metals' volumes over 5% too large in our tests."], "structure": {"cell": {"a": 2.962, "c": 12.055}, "sites": [["Mn", "2a", 0, 0, 0], ["Mn", "4e", 0, 0, 0.3335], ["N", "4e", 0, 0, 0.1603]], "relaxed_in": "r²SCAN", "starting_structure": "a calculated one from the Materials Project"}, "values": {"replaces": "Mn", "site": ["Mn", "2a", 0, 0, 0], "heat_of_solution_from_its_element_eV": 0.81, "chemical_potential_of_the_replaced_atom_for_that_heat_from_its_element_eV": -0.29, "heat_of_solution_at_saturation_eV": 0.81, "change_of_volume_Å3_per_solute_atom": -1.3}, "ground_state": {"method": "r²SCAN", "program": "dft", "energy_above_hull_meV_per_atom": 0, "magnetic_order": "antiferromagnetic"}, "notes_on_the_results": {"notes": ["Its heat of solution on Mn1 is 0.81 eV, counted from fcc Cu (space group Fm-3m). That is for the growth of the host that favours the solute most, with a chemical potential, counted from the element at 0 K, of −0.29 eV for Mn, in equilibrium with N₂ gas at 1000 K and 1 bar. The heat would be 1.72 eV on Mn2 and 3.40 eV on N, in the growth that favours each. So those differences needn't be site preferences. The Cu prefers the site of Mn1 to that of N by 2.97 eV where the host is grown poorest in Mn, and the site of Mn1 to that of N by 2.33 eV where it is poorest in N. None of the compounds of Cu that were calculated would form first in that growth, so the heat at saturation is the same. The higher the heat at saturation, the less dissolves.", "With the Cu on Mn1, relaxing moves the nearest atoms: 2 N by 0.02 Å inwards. The Cu stays on the site, and as nearest neighbours has 2 N at 1.91 Å. By the cell's stress and the host's bulk modulus, each atom of Cu would shrink the crystal by 1.3 Å³, or 12% of a mean atom's volume. The Cu itself has next to no moment. The cell has a net moment of 3.70 μB.", "On Mn2 the Cu would change the volume by −1.0 Å³, ends 0.52 Å off the site, has a moment of 0.13 μB, and has 5 N at 2.23 to 2.65 Å and 4 Mn at 2.59 Å. On N it would change the volume by +9.9 Å³, has next to no moment, and has 6 Mn at 2.21 to 2.38 Å.", "No site between the atoms was calculated. Each cell was relaxed again after the Cu had been pushed 0.3 Å off its place, so that no symmetry could hold it. That gained no more than 0.02 eV. A lower form may still have been missed. Zero-point motion and the entropy of vibrations are left out."]}, "run_times": {"this_property": ["Choice of a supercell: 2 s on 16 vCPUs (AMD EPYC).", "r²SCAN single point (10 atoms, 1,440 k-points, spin-polarised): 95 s on 16 vCPUs (AMD EPYC).", "r²SCAN single point, 2 runs (10 atoms, 1,440 k-points, spin-polarised): 5 s each on one H100 GPU.", "r²SCAN single point, 7 runs (100 atoms, spin-polarised): from 82 s (18 k-points) to 9.0 min (144 k-points) on 16 vCPUs (AMD EPYC), summing to 23 min.", "r²SCAN single point, 2 runs (100 atoms, 144 k-points, spin-polarised): 12 to 13 min each on 32 vCPUs (Intel Xeon).", "r²SCAN relaxation in a fixed cell, 9 runs (100 atoms, 18 k-points, spin-polarised): from 97 s (4 steps) to 5.8 min (7 steps) on 16 vCPUs (AMD EPYC), summing to 35 min.", "Together these used 29 vCPU-hours and 10 s of an H100.", "Its runs, timed or not, include those on the perfect crystal, but not any shared ones behind its elements' energies and its competing phases."]}}